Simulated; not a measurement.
{"material": "amorphous Ta₇₇Si₂₃ oxide", "family": "optical oxide films and glasses", "design": {"base": "Ta", "second": "Si", "second_percent": 23, "third": null, "third_percent": 0, "fourth": null, "fourth_percent": 0}, "nominal_atomic_percent": {"O": 70.46, "Si": 6.79, "Ta": 22.75}, "method": "One cell of this glass, which learned potentials quenched from the melt and DFT then relaxed. One cell's values scatter about the glass's. Springs kept the hot anions from pairing. So fast a quench leaves more disorder than a real glass has, and the composition may really crystallise or unmix. VASP then calculated the cells in r²SCAN+rVV10 at one k-point, without spin. A cell counts as relaxed if no force is over 0.15 eV/Å. A learned potential proposes how the ions follow a strain or a field, and directions in which it slides are pinned. That can leave one cell's modulus a fifth too high. The moduli are Voigt's averages, an upper bound. Neighbours are counted within 1.32 times the cation's usual distance to its three nearest anions, and their means are over the cations. The mean bond length averages each kind of bond's median. The formation energy is from the elements' crystals and molecules, whose runs had their own cutoff and k-meshes, with no correction. The electrons' responses are plain r²SCAN's. The spectrum is of independent electrons on a finer mesh, with the empty bands raised by HSE06's shift. Tauc's line is fitted where α is 30,000 to 200,000 per cm, and no gap is given where it ends well below the cells' lowest transitions. The index is at 633 nm, from ε∞ in a finite field, with that spectrum's dispersion.", "check_against_measurements": {"summary": "Against measurements on dense films and bulk glasses of oxides and oxynitrides, this method's mean error, and its root-mean-square error in a change, were: density 1% low and 5% (45 cases); Young's modulus 18% low and 21% (29 cases); index 1% high and 3% (34 cases); dielectric constant κ 3% low and 37% (76 cases); Tauc gap 13% low and 23% (31 cases, and 1 with no value). Over amorphous materials of all sorts, they were 1% high and 2% for 50 bond lengths, and 1% high and 13% for 53 coordination numbers. No formation energy or thermal conductivity was compared.", "properties": {"density": {"bar": "met", "least_change_taken_as_resolved": "12%"}, "Young's modulus": {"bar": "missed, with an error in a change of 21% (23% among films), against a bar of 11% and 64% for predicting no change", "least_change_taken_as_resolved": "26%"}, "refractive index": {"bar": "missed, with an error in a change of 4.1% among films, against a bar of 3.5% and 19% for predicting no change", "least_change_taken_as_resolved": "7%"}, "dielectric constant κ": {"bar": "missed, with an error in a change of 37% (45% among films), against a bar of 15% and 90% for predicting no change", "least_change_taken_as_resolved": "57%"}, "Tauc gap": {"bar": "missed, with an error in a change of 23%, against a bar of 9% and 39% for predicting no change", "least_change_taken_as_resolved": "26%"}, "mean bond length": {"bar": "missed, with an error in a change of 2.7% among films, against a bar of 2% and 22% for predicting no change", "least_change_taken_as_resolved": "4%"}, "mean coordination number": {"bar": "missed, with an error in a change of 13% (15% among films), against a bar of 10% and 69% for predicting no change", "least_change_taken_as_resolved": "17%"}}}, "atoms_in_the_cell": {"O": 72, "Si": 6, "Ta": 24}, "density_g_per_cm3": 6.634, "youngs_modulus_gpa": 86.428, "mean_coordination": 5.167, "mean_bond_length_angstrom": 1.889, "formation_energy_ev_per_atom": -3.011, "static_dielectric_constant": 16.13, "refractive_index": 2.007, "tauc_gap_ev": 4.864, "bulk_modulus_gpa": 64.775, "shear_modulus_gpa": 33.824, "electronic_dielectric_constant": 3.876, "hse06_gap_between_levels_at_gamma_ev": 5.069, "failures": [], "structure_from_the_learned_potential": {"cubic_cell_side_angstrom": 11.258, "positions_angstrom": {"O": [[1.807, 0.888, 7.984], [5.462, 1.635, 3.753], [4.351, 6.489, 9.215], [7.832, 10.753, 8.508], [9.541, 9.461, 3.757], [7.945, 1.086, 2.187], [0.874, 9.093, 3.256], [3.378, 8.862, 4.312], [8.106, 7.84, 10.881], [9.058, 4.501, 8.85], [4.891, 1.292, 8.543], [9.085, 7.327, 5.371], [6.76, 6.054, 1.497], [2.865, 10.695, 2.158], [8.829, 5.475, 11.16], [6.802, 10.011, 0.267], [7.603, 3.866, 4.354], [8.969, 1.009, 10.905], [0.217, 4.98, 0.694], [8.493, 1.101, 4.799], [6.319, 8.69, 8.959], [6.339, 0.969, 6.408], [0.335, 4.152, 7.212], [1.75, 3.895, 2.476], [9.496, 3.16, 0.933], [2.51, 6.312, 4.974], [7.071, 6.652, 6.856], [0.123, 7.169, 9.89], [7.286, 3.54, 10.478], [9.1, 4.998, 6.338], [2.194, 6.644, 2.313], [2.362, 5.927, 10.837], [11.091, 0.294, 3.56], [10.845, 2.259, 8.892], [9.599, 9.779, 10.27], [1.74, 8.511, 0.723], [0.045, 5.417, 4.783], [7.827, 8.361, 2.23], [2.68, 9.276, 8.179], [1.586, 9.956, 6.039], [4.336, 10.715, 6.495], [0.606, 11.042, 9.846], [6.849, 5.89, 9.31], [4.489, 8.41, 1.818], [8.902, 5.613, 2.925], [5.405, 11.064, 2.007], [2.392, 3.897, 5.107], [2.835, 1.642, 3.816], [10.467, 7.328, 1.305], [1.929, 3.5, 9.642], [4.058, 2.156, 1.109], [9.43, 7.09, 8.02], [1.083, 1.685, 5.637], [4.556, 7.794, 6.824], [10.484, 3.218, 3.262], [3.782, 1.994, 6.257], [10.17, 0.107, 6.524], [2.991, 1.048, 10.382], [6.239, 1.32, 11.097], [2.838, 5.079, 7.625], [11.012, 9.132, 8.138], [4.553, 3.773, 10.037], [4.638, 5.009, 3.248], [8.548, 1.988, 7.503], [6.315, 9.476, 3.872], [0.448, 1.781, 0.32], [6.913, 3.35, 2.066], [6.826, 6.803, 4.129], [10.022, 2.982, 5.63], [0.726, 6.89, 7.287], [10.638, 10.308, 1.456], [7.877, 9.755, 5.881]], "Si": [[8.665, 6.517, 6.705], [4.817, 0.965, 6.958], [10.952, 7.544, 8.365], [10.856, 10.03, 3.039], [2.537, 2.285, 5.257], [7.936, 4.907, 9.942]], "Ta": [[7.821, 2.306, 0.592], [8.641, 6.827, 1.173], [10.454, 11.187, 11.103], [9.71, 4.611, 4.39], [1.445, 5.394, 6.354], [7.985, 8.575, 4.379], [1.326, 1.744, 9.617], [6.587, 5.262, 3.138], [4.654, 1.914, 10.36], [2.746, 5.212, 3.427], [9.868, 3.331, 7.668], [8.062, 0.217, 6.819], [0.063, 3.345, 1.482], [10.583, 1.22, 5.116], [0.861, 6.878, 0.366], [4.019, 0.993, 2.497], [5.791, 7.116, 8.2], [3.406, 9.157, 6.167], [6.071, 9.34, 2.011], [3.207, 4.994, 9.484], [1.221, 10.303, 7.856], [7.713, 9.477, 10.055], [2.602, 8.849, 2.457], [7.251, 2.043, 3.628]]}}, "structure_relaxed_by_dft": {"cubic_cell_side_angstrom": 11.233, "positions_angstrom": {"O": [[1.809, 0.911, 7.938], [5.431, 1.613, 3.755], [4.325, 6.524, 9.248], [7.863, 10.725, 8.494], [9.532, 9.466, 3.776], [7.903, 1.05, 2.209], [0.865, 9.053, 3.244], [3.376, 8.854, 4.273], [8.075, 7.806, 10.877], [9.014, 4.471, 8.843], [4.91, 1.293, 8.509], [9.085, 7.288, 5.357], [6.736, 6.035, 1.498], [2.834, 10.683, 2.131], [8.812, 5.443, 11.144], [6.817, 9.984, 0.296], [7.57, 3.843, 4.38], [8.922, 0.954, 10.876], [0.193, 4.959, 0.698], [8.53, 1.072, 4.808], [6.298, 8.693, 8.951], [6.355, 0.957, 6.365], [0.354, 4.15, 7.196], [1.725, 3.899, 2.486], [9.474, 3.103, 0.924], [2.505, 6.352, 4.971], [7.04, 6.654, 6.839], [0.117, 7.17, 9.867], [7.246, 3.514, 10.487], [9.074, 4.974, 6.334], [2.172, 6.66, 2.312], [2.352, 5.879, 10.865], [11.119, 0.309, 3.545], [10.829, 2.262, 8.888], [9.607, 9.694, 10.25], [1.731, 8.515, 0.684], [0.076, 5.394, 4.757], [7.83, 8.328, 2.255], [2.537, 9.268, 8.061], [1.56, 10.01, 5.906], [4.319, 10.701, 6.472], [0.572, 11.014, 9.744], [6.819, 5.882, 9.302], [4.475, 8.399, 1.792], [8.871, 5.573, 2.914], [5.374, 11.036, 2.003], [2.418, 3.924, 5.105], [2.829, 1.665, 3.799], [10.455, 7.301, 1.341], [1.946, 3.487, 9.606], [4.052, 2.19, 1.09], [9.386, 7.056, 8.025], [1.099, 1.723, 5.629], [4.516, 7.801, 6.828], [10.449, 3.192, 3.259], [3.807, 2.017, 6.235], [10.245, 0.102, 6.548], [3.006, 1.015, 10.352], [6.216, 1.265, 11.081], [2.864, 5.097, 7.618], [10.912, 9.124, 8.063], [4.586, 3.784, 9.999], [4.616, 4.999, 3.249], [8.551, 1.98, 7.472], [6.31, 9.458, 3.884], [0.453, 1.744, 0.31], [6.913, 3.318, 2.093], [6.813, 6.775, 4.133], [10.021, 2.985, 5.617], [0.709, 6.885, 7.276], [10.598, 10.292, 1.457], [7.897, 9.719, 5.892]], "Si": [[8.632, 6.497, 6.697], [4.83, 0.965, 6.925], [10.904, 7.545, 8.347], [10.841, 10.017, 3.035], [2.557, 2.307, 5.246], [7.894, 4.883, 9.934]], "Ta": [[7.791, 2.257, 0.605], [8.625, 6.787, 1.187], [10.437, 11.138, 11.056], [9.698, 4.599, 4.394], [1.464, 5.407, 6.355], [7.976, 8.544, 4.366], [1.344, 1.726, 9.598], [6.566, 5.232, 3.139], [4.659, 1.916, 10.328], [2.727, 5.219, 3.433], [9.86, 3.33, 7.659], [8.079, 0.204, 6.803], [0.063, 3.32, 1.472], [10.587, 1.223, 5.097], [0.856, 6.876, 0.369], [3.987, 0.999, 2.467], [5.756, 7.117, 8.191], [3.358, 9.155, 6.143], [6.061, 9.319, 2.013], [3.216, 4.993, 9.489], [1.092, 10.347, 7.71], [7.711, 9.445, 10.044], [2.596, 8.821, 2.443], [7.223, 2.019, 3.661]]}}, "run_times": ["melt and quench on the learned potential PET-MAD-S 1.6 (with VASP's single points, to correct its pressure), 3 runs (98 to 102 atoms): 12,726 to 13,471 s each on 4 vCPUs (AMD EPYC).", "r²SCAN+rVV10 relaxation in VASP, 6 runs (98 to 102 atoms): 336 to 1,389 s each on 16 vCPUs (AMD EPYC, Intel Xeon).", "r²SCAN response to a field in VASP, 4 runs (98 to 102 atoms): 1,606 to 3,065 s each on 16 vCPUs (AMD EPYC, Intel Xeon).", "r²SCAN response to a field in VASP (again, by damped steps, as the Born charges had missed their sum rule), 2 runs (98 atoms): 2,196 to 5,161 s each on 16 vCPUs (AMD EPYC, Intel Xeon).", "r²SCAN+rVV10 force constants in VASP, 4 runs (98 to 102 atoms): 528 to 658 s each on 16 vCPUs (AMD EPYC, Intel Xeon).", "r²SCAN+rVV10 elastic constants in VASP, 6 runs (98 to 102 atoms): 761 to 1,243 s each on 16 vCPUs (AMD EPYC, Intel Xeon).", "HSE06 levels in VASP, 4 runs (98 to 102 atoms): 198 to 298 s each on 16 vCPUs (AMD EPYC, Intel Xeon).", "r²SCAN optical spectrum in VASP, 4 runs (98 to 102 atoms): 565 to 1,127 s each on 16 vCPUs (AMD EPYC, Intel Xeon).", "melt and quench on the learned potential PET-MAD-S 1.6, 3 runs (98 to 102 atoms): 3,609 to 7,725 s each on 4 vCPUs (AMD EPYC, Intel Xeon)."]}